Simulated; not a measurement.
{"formula": "PrY3V4O16", "space_group": "C222", "property": "refractive index and optical absorption", "method": {"name": "r²SCAN by independent particles, moved to HSE06's gap, without excitons, local fields, phonons or spin–orbit coupling", "program": "our DFT code", "known_error": "We have no test with 4f electrons held in the core, and in our tests on 54 other crystals with direct gaps over 1.2 eV, it missed the refractive index measured below the gap by 3% on average."}, "notes": ["The 4f electrons of Pr are held in the core, so every transition from or to them is missing, and the real crystal can absorb light below these onsets.", "The onsets share the error of HSE06's gap. In our tests on 35 oxides of early transition metals to which it gave over 4 eV, HSE06's gap was always wider than the measured one, mostly an edge of absorption, by 1.0 eV on average.", "The remaining notes are on the crystal's structure and ground state.", "Pr is calculated as trivalent, with its 4f electrons held in the core, so their moment and levels are left out. Its PAW file is pslibrary's, regenerated with an added f projector that was set by agreement with VASP.", "Pr's filled 4f level can really lie above the anions' bands, and narrow the gap greatly.", "The gap in r²SCAN is usually too narrow, unless a real 4f level lies inside it."], "values": {"refractive_index_at_long_wavelengths": 2.02, "electronic_permittivity": 4.07, "refractive_index_at_589_nm": 2.07, "refractive_index_at_589_nm_by_polarisation": {"along a": 2.19, "along b": 2.01, "along c": 2.01}, "birefringence_at_long_wavelengths": 0.166, "birefringence_at_589_nm": 0.18, "abbe_number": 28, "onset_of_direct_absorption_at_1_per_μm_eV": 4.83, "onset_above_band_gap_eV": 0.33, "onset_of_direct_absorption_at_10_per_μm_eV": 5.22, "direct_absorption_at_589_nm_per_μm": 0, "efficiency_of_an_ideal_solar_cell_0.5_μm_thick_by_direct_absorption_percent": 0.0}, "structure": {"cell": {"a": 6.334, "b": 10.165, "c": 10.206}, "sites": [["Pr", "2a", 0, 0, 0], ["Y", "2c", 0.5, 0, 0.5], ["Y", "4k", 0.25, 0.25, 0.2541], ["V", "2b", 0, 0.5, 0], ["V", "2d", 0, 0, 0.5], ["V", "4k", 0.25, 0.25, 0.7419], ["O", "8l", 0.075, 0.1614, 0.8328], ["O", "8l", 0.0764, 0.3425, 0.6528], ["O", "8l", 0.1671, 0.4066, 0.0929], ["O", "8l", 0.1723, 0.0914, 0.4087]], "relaxed_in": "r²SCAN", "starting_structure": "a guess, made by putting other elements into another crystal's structure, and relaxing or resizing it with learned potentials"}, "ground_state": {"method": "r²SCAN", "program": "our DFT code", "energy_above_hull_meV_per_atom": 6, "magnetic_order_without_4f_moments": "none"}, "notes_on_the_results": {"notes": ["Every transition is moved up by 1.15 eV, which makes the least direct gap 4.49 eV, as in HSE06. That is also its band gap. The calculated cell is nearly 2 copies of a smaller one, whose bands it folds together, so the least direct gap here may be an indirect gap of that smaller cell.", "The transition across r²SCAN's least direct gap, at Γ in this cell's folded zone, is forbidden or nearly so: its Kane energy 2|p|²/m is under 0.01 eV. The first transition at that point whose mean Kane energy is 1 eV or more lies 0.44 eV higher.", "Direct absorption that is under 1 per μm, but can still matter in a thick piece, begins at the least direct gap of 4.49 eV.", "Some polarisation reaches 1 per μm at 4.81 eV, and at 4.90 eV all of them do, a spread of 0.09 eV. By axis, it is first reached at 4.90 eV along a, 4.81 eV along b and 4.82 eV along c.", "Up to 11 eV, the mean ε₂, smoothed by 0.1 eV, has peaks of 5.7 at 5.6 eV, 3.9 at 6.3 eV, 6.1 at 8.1 eV and 5.3 at 10.3 eV."]}, "run_times": {"this_property": ["Our DFT code, HSE06 single point with band energies (24 atoms, 18 k-points, bands at 4 k-points): 68 s on 16 vCPUs (AMD EPYC).", "Our DFT code, r²SCAN single point with independent-particle optics (24 atoms, 48 k-points, 24-point k-mesh for the optics, 207 bands, k·p interpolation between the k-points): 4.2 min on 4 vCPUs (Intel Xeon).", "Our DFT code, r²SCAN single point with independent-particle optics (24 atoms, 48 k-points, 1 k-point for the optics, 78 empty bands): 68 s on 4 vCPUs (Intel Xeon).", "Together these used 39 vCPU-minutes."]}}